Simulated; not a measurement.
{"formula": "ZnSnSbAs", "space_group": "Cc", "property": "refractive index and optical absorption", "method": {"name": "r²SCAN with spin–orbit coupling, by independent particles, with the shift that would give HSE06's gap without the coupling, and without excitons, local fields or phonons", "program": "dft"}, "notes": ["Optical spectrum by independent particles, in the DFT code with r²SCAN and spin–orbit coupling, on the structure that r²SCAN+rVV10 relaxed, without excitons, local fields or phonons. Each transition is smeared by 0.1 eV, which limits how well an onset is placed.", "The remaining notes are on the crystal's structure and ground state.", "The ground state's two gaps alone don't show whether spin–orbit coupling has inverted the bands.", "With spin–orbit coupling a gap in r²SCAN+rVV10 is usually too narrow, unless the bands are inverted, so it needn't be nearer the real one than the gap without."], "caution": "Some of these results are doubtful; see the notes after them.", "structure": {"cell": {"a": 8.575, "b": 8.575, "c": 7.416, "beta": 125.16}, "sites": [["Zn", "4a", 0, 0.1394, 0], ["Sn", "4a", 0.0248, 0.3851, 0.5001], ["Sb", "4a", 0.1249, 0.1114, 0.7506], ["As", "4a", 0.1498, 0.3632, 0.2495]], "relaxed_in": "r²SCAN+rVV10", "starting_structure": "a calculated one from the Open Quantum Materials Database"}, "values": {"refractive_index_at_589_nm": null, "onset_of_direct_absorption_at_1_per_μm_eV": null}, "ground_state": {"method": "r²SCAN+rVV10", "program": "dft", "energy_above_hull_meV_per_atom": 12, "magnetic_order": "none"}, "notes_on_the_results": {"notes": ["Since the unshifted direct gap with the coupling is so narrow, none of the figures in these notes is given as a value.", "Every transition is moved up by 0.33 eV, which without the coupling would make the least direct gap 0.51 eV, as in HSE06. The coupling narrows r²SCAN's least direct gap by 0.11 eV, to 0.08 eV, which the shift makes 0.41 eV. It narrows r²SCAN's band gap by 0.11 eV, and the same change turns the 0.51 eV in HSE06 into 0.40 eV.", "Averaged over polarisations, absorption reaches 1 per μm (10⁴ cm⁻¹) at 0.41 eV, which is 0.01 eV above the band gap of 0.40 eV, and 10 per μm at 0.41 eV. At 589 nm (2.10 eV) it is 38 per μm.", "Up to 7 eV, the mean ε₂ has peaks of 14 at 2.1 eV and 18 at 4.5 eV.", "With the ions held, the mean permittivity is 39.13 in the static limit, for a long-wave index of 6.26 and a birefringence of 3.792. At 589 nm the mean refractive index is 4.06 (3.59 at 5° from c, 4.22 along b and 4.38 nearly perpendicular to the bc plane), with a birefringence of 0.788. That photon's energy lies above the direct gap, so the index there is the real part of a complex one, and can change fast with the wavelength. The mean index doesn't rise from 656 nm to 486, where it is 4.43 and 3.29, so it has no Abbe number.", "Sunlight (AM1.5G) offers 66.9 mA/cm² above the band gap of 0.40 eV, of which a film 500 nm thick on a mirror, with no reflection at its front, absorbs 61.6. With only the radiative loss of a perfect absorber with that gap, the film's efficiency would be 8.8%.", "Without the coupling, by the same functional and shift, absorption would reach 1 per μm at 0.51 eV, which is at its band gap of 0.51 eV; at 589 nm the absorption would be 37 per μm and the index 4.32; the film's efficiency would be 13.5%.", "The shift exceeds the unshifted direct gap with the coupling, so the strength of the absorption near the edge is uncertain. The coupling could be strong enough here to have inverted the bands, which this crystal's symmetry wouldn't show. If it has, this isn't an ordinary insulator's spectrum. With the coupling the unshifted direct gap is under 0.15 eV. In this sum one k-point at so narrow a gap stands for its whole cell of the mesh, or is missed, so the absorption near the edge and the permittivity can be out several times over.", "The remaining notes are on the crystal's structure and ground state.", "In r²SCAN+rVV10, a gap as narrow as this crystal's is often half the real one, or less."], "on_the_method": {"known_error": "Our tests don't cover a spectrum that fails its checks."}}, "run_times": {"this_property": ["r²SCAN single point, 2 runs (8 atoms): 12 s (45 k-points) and 41 s (180 k-points) on 4 vCPUs (AMD EPYC).", "r²SCAN single point with band energies (8 atoms, 5×5×5 k-mesh, bands at 194 k-points): 33 s on 16 vCPUs (AMD EPYC).", "r²SCAN single point with band energies, 2 runs (8 atoms, 5×5×5 k-mesh): 26 s (bands at 5 k-points) and 28 s (bands at 20 k-points) on 4 vCPUs (AMD EPYC).", "HSE06 single point with band energies, 2 runs (8 atoms, 75 k-points): 88 s (bands at 5 k-points) and 2.0 min (bands at 3 k-points) on 16 vCPUs (AMD EPYC).", "r²SCAN+SOC single point with band energies (8 atoms, 75 k-points, with a search for the band edges): 2.4 min on 16 vCPUs (AMD EPYC).", "r²SCAN+SOC ground state and band symmetries (8 atoms, 4×4×4 k-mesh): 39 s on 16 vCPUs (AMD EPYC).", "r²SCAN+SOC single point with independent-particle optics (8 atoms, 75 k-points, 600-point k-mesh for the optics, 82 empty bands): 16 min on 16 vCPUs (Intel Xeon).", "r²SCAN single point with independent-particle optics (8 atoms, 75 k-points, 600-point k-mesh for the optics, 41 empty bands): 48 s on 16 vCPUs (AMD EPYC).", "r²SCAN single point with independent-particle optics (8 atoms, 128 k-points, 41 empty bands): 12 min on 4 vCPUs (AMD EPYC).", "Together these used 7.3 vCPU-hours."]}}